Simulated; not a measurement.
{"formula": "Li2Co3O6", "space_group": "Cc", "property": "effective masses", "method": {"name": "r²SCAN+U without spin–orbit coupling or phonons, as the bare bands' conductivity masses, averaged over each edge's carriers at 300 K", "program": "The DFT code and BoltzTraP2 26.3.1"}, "notes": ["A carrier's mass is the harmonic mean over directions.", "The distance to the next band is the least at one k-point, among the states within 0.1 eV of the edge.", "The moments are held in their order, which a real crystal may have lost at 300 K. Another order, even of nearly the same energy, can halve or double a heavy mass.", "Values are capped at 50 mₑ. A heavier mass is only rough, and the interpolation's noise can make it far too light.", "These masses can depend strongly on the U, and with the same U two codes differed by a quarter in one of our tests. Real carriers in such a crystal may hop as small polarons, which are left out.", "The remaining notes are on the crystal's structure and ground state.", "In our tests on oxides, the gap in r²SCAN with a U missed measured ones by 0.5 eV on average, and was about as often too wide as too narrow.", "r²SCAN+U can choose the wrong magnetic order, or give one to a crystal that really has none."], "caution": "Some of these results are doubtful; see the notes after them.", "values": {"electron_mass_mₑ": 47, "electron_masses_by_direction_mₑ": {"at 6° from [101]": 32, "along b": 40, "at 5° from [10−1]": "over 50"}, "electron_density_of_states_mass_mₑ": 23, "effective_density_of_conduction_states_at_300_K_per_cm3": 2.8e+21, "distance_to_the_next_conduction_band_of_its_spin_eV": 0.0, "hole_mass_mₑ": 9.5, "hole_masses_by_direction_mₑ": {"at 15° from a": 5.4, "at 15° from the normal to the ab plane": 14, "along b": 16}, "hole_density_of_states_mass_mₑ": 11, "effective_density_of_valence_states_at_300_K_per_cm3": 9.7e+20, "distance_to_the_next_valence_band_of_its_spin_eV": 0.0}, "structure": {"cell": {"a": 8.363, "b": 4.83, "c": 10.047, "beta": 106.26}, "sites": [["Li", "4a", 0, 0.0825, 0], ["Li", "4a", 0.167, 0.4109, 0.5031], ["Co", "4a", 0.0777, 0.418, 0.242], ["Co", "4a", 0.2486, 0.0826, 0.7497], ["Co", "4a", 0.4124, 0.4156, 0.2426], ["O", "4a", 0.0502, 0.2475, 0.6412], ["O", "4a", 0.1104, 0.0914, 0.3481], ["O", "4a", 0.2064, 0.2504, 0.1409], ["O", "4a", 0.2789, 0.4258, 0.8481], ["O", "4a", 0.3775, 0.2513, 0.6409], ["O", "4a", 0.4541, 0.0849, 0.349]], "relaxed_in": "r²SCAN+U (U = 2.3 eV on Co)", "starting_structure": "a calculated one from the Materials Project"}, "ground_state": {"method": "r²SCAN+U", "program": "dft", "energy_above_hull_meV_per_atom": 46, "magnetic_order": "antiferromagnetic"}, "notes_on_the_results": {"notes": ["Electrons: 31.5 mₑ at 6° from [101], 40.0 along b and 130 at 5° from [10−1], with a harmonic mean of 46.5. Their density-of-states mass, with all bands and valleys, is 23.0 mₑ. At the edge's own wavevector, the next band of its spin lies 0.02 eV higher. Among the states within 0.1 eV of the edge, that vertical distance falls to zero.", "The gap of these bands, 1.56 eV, is well under HSE06's, 2.67, but HSE06 can overstate the gaps of such compounds, so either may be the nearer.", "The magnetic cell is twice as large as the crystal's primitive cell. That folds the bands, so the next band can be the same one, brought from another wavevector.", "A check of the slopes at some points suggests that the interpolation makes the electrons about 8% too heavy.", "The remaining notes are on the crystal's structure and ground state.", "Another structure of this formula, one built by analogy with a form of Li₂Ni₃O₆, in space group P-1, lies 14 meV per atom below the crystal."], "on_the_method": {"known_error": "We have no test on magnets or on bands as narrow as its electrons' and holes', whose masses depend strongly on the functional and the U, and whose real carriers often hop as small polarons."}}, "run_times": {"this_property": ["r²SCAN+U single point with band energies, 9 runs (44 atoms, 120 k-points, spin-polarised): from 2.7 min (bands at 44 k-points) to 8.5 min (bands at 160 k-points) on 16 vCPUs (Intel Xeon), summing to 54 min.", "BoltzTraP2, band interpolation and Boltzmann transport (44 atoms, 38 bands, 386 irreducible k-points): 11 s on 4 vCPUs (AMD EPYC).", "Together these used 14 vCPU-hours."]}}